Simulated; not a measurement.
{"formula": "DySnGe", "space_group": "Cmcm", "property": "optical response and colour of a metal", "method": {"name": "r²SCAN", "program": "our DFT code", "known_error": "In our tests on 21 metals, its reflectance near 633 nm missed the measured one by 4 percentage points in the median, but by 19 to 28 in copper, TiN and AuAl₂, and in an earlier test by 38 in VN."}, "notes": ["The spectrum is that of independent particles, without local fields or spin–orbit coupling. The free electrons' damping isn't calculated, but taken as 0.1 eV. The transitions between bands are smeared by 0.1 eV, and their lifetimes, which would smooth peaks and dips, are left out.", "A reflectance is a flat surface's at normal incidence, and the colour is that of its mirror reflection in daylight. They and ε are means over polarisations. The film is free-standing and has that mean ε, and the sunlight is AM1.5G. The sphere is far smaller than the wavelength, and a value for a range is a mean over photon energy. The dip is the lowest clear local minimum from 390 to 750 nm, and its place is only rough.", "The 4f electrons of Dy are held in the core, so every transition from or to them is missing.", "The lowest plasmon is taken as the first energy at which ε₁ rises through zero with an ε₂ under 2, or under 5 if that zero is sharp. The strongest peak of energy loss can lie far higher. Over 8 eV ε₁ often grazes zero, so the plasmon can be many eV wide, and another zero could have counted. Its energy hasn't been tested against measurement.", "The remaining notes are on the crystal's structure and ground state.", "Dy is calculated as trivalent, with its 4f electrons held in the core, so their moment and levels are left out. Its PAW file is pslibrary's, regenerated with an added f projector that was set by agreement with VASP.", "The ground state's values with spin–orbit coupling are our DFT code's without it, plus the changes that VASP finds in r²SCAN, since our DFT code can't add it with our PAW files that hold 4f electrons in the core."], "values": {"unscreened_plasma_energy_of_free_electrons_eV": 5.31, "least_unscreened_plasma_energy_over_polarisations_eV": 3.38, "polarisation_of_plasmon_and_onset": "along c", "lowest_plasmon_eV": 14.91, "interband_onset_eV": null, "reflectance_percent": {"450 nm": 48, "550 nm": 50, "633 nm": 55, "650 nm": 55}, "permittivity_at_633_nm": {"ε1": -1.9, "ε2": 18}, "dip_in_reflectance": {"wavelength_nm": 460, "reflectance_percent": 47}, "interband_ε2": {"0.5 eV": 57, "0.75 eV": 38, "1 eV": 23, "1.25 eV": 21, "1.5 eV": 20, "2 eV": 17, "3 eV": 17, "5 eV": 9.4}, "plasmonic_quality_−ε1/ε2_at_633_nm": 0.11, "colour_CIELAB": {"L*": 77, "a*": 2, "b*": 3, "C*": 4}, "sunlight_absorbed_by_an_opaque_piece_percent": 40, "daylight_through_a_10_nm_film_percent": 28, "width_of_hyperbolic_range_eV": 0.0, "absorption_of_a_small_sphere_in_water_um2_per_um3": {"400 to 700 nm": 15, "700 to 1350 nm": 5.6}, "mean_interband_ε2_from_800_to_2500_nm": 30}, "structure": {"cell": {"a": 4.237, "b": 16.592, "c": 4.028}, "sites": [["Dy", "4c", 0, 0.0956, 0.25], ["Sn", "4c", 0, 0.7442, 0.25], ["Ge", "4c", 0, 0.4496, 0.25]], "relaxed_in": "r²SCAN", "starting_structure": "a calculated one from the Materials Project"}, "ground_state": {"method": "r²SCAN", "program": "our DFT code", "energy_above_hull_meV_per_atom": 0, "magnetic_order_without_4f_moments": "none"}, "notes_on_the_results": {"notes": ["The free electrons' plasma energy is 5.31 eV (5.5 along a, 3.4 along b and 6.6 along c). The plasmon is given for light polarised along c, where the crystal conducts best. That polarisation's ε₁ first rises through zero at 2.17 eV, but with an ε₂ of 14 that is too damped to count as a plasmon. The lowest zero that is sharp, or has little loss, is the plasmon at 14.91 eV.", "For light polarised along c, the ε₂ of the transitions between bands is already over 1 at 0.3 eV, the lowest energy that is looked at, so no onset is given. A clear window, in which it stays under 1 just above the plasmon, is looked for only where the plasmon lies under 5 eV.", "At 633 nm, by axis, ε is −5.7 + 17i along a, 5.3 + 19i along b and −5.3 + 17i along c. Depending on the polarisation, it reflects 58% along a, 50% along b and 58% along c, a contrast of 9 points by the unrounded values.", "The absorption of a small sphere of it in water has no strong, clear peak between 0.5 and 5 eV, but rises to 56 μm² per μm³ by 5 eV. The sphere's plasmon needs ε₁ near −3.5 and a small ε₂.", "From 0.89 eV to 2.76 eV, ε₁ is negative for one polarisation and positive for another, and that is the widest of several such stretches. But to count as hyperbolic it has to be larger in size than ε₂ in both, and no such range is 0.05 eV wide. Within that stretch it comes nearest at 1.28 eV, where ε is −7.5 + 26i along a, 6.9 + 22i along b and −16 + 19i along c."]}, "run_times": {"this_property": ["Our DFT code, r²SCAN single point with independent-particle optics (6 atoms, 448 k-points, 51 empty bands): 26 min on 4 vCPUs (AMD EPYC)."]}}